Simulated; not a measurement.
{"formula": "C20H28CuN10O8", "space_group": "P-1", "property": "relaxed structure and formation energy", "method": {"name": "r²SCAN+rVV10", "program": "dft", "known_error": "On molecular and organic crystals with hydrogen in our tests, none with a Hubbard U, it put 14 formation energies 0.1 eV per atom below their measured enthalpies, and made volumes 5% too small, on average. Its competing phases and elements may have used one too. Put on one zero, their energies agreed within 0.13 meV per atom in nine of ten, but about one magnetic run in fifty ended in another state."}, "notes": ["The hull is built from a list of measured and predicted phases of these elements, in the same method. Most of those were relaxed by a learned potential and then loosely by DFT, which in a few left the potential's cell as it was.", "In our tests the cohesive energies of 22 transition metals missed by 0.4 eV per atom on average, and a compound carries its elements' errors in proportion.", "The formation energy leaves out zero-point energy, which matters with so much hydrogen.", "An organic compound can lie far above the hull and still keep, since its bonds change only over high barriers.", "The groups are judged by their atoms' distances, and leave out bonds to metals.", "A label such as C1 counts that element's sites, in the structure's order.", "The formation energy is relative to fcc Cu, graphite, O₂ molecules, N₂ molecules and H₂ molecules.", "Our list of phases has no other structure of this formula, so none was compared.", "Without a U, the gap in r²SCAN+rVV10 of a compound with moments on an open d shell can be several times too narrow.", "r²SCAN+rVV10 can choose the wrong magnetic order, or give one to a crystal that really has none."], "caution": "Some of these results are doubtful; see the notes after them.", "structure": {"cell": {"a": 8.407, "b": 8.717, "c": 10.203, "alpha": 83.81, "beta": 66.08, "gamma": 61.66}, "sites": [["Cu", "1a", 0, 0, 0], ["C", "2i", 0.0623, 0.0424, 0.691], ["C", "2i", 0.1083, 0.1399, 0.5823], ["C", "2i", 0.1087, 0.2286, 0.7766], ["C", "2i", 0.2062, 0.3762, 0.5539], ["C", "2i", 0.2809, 0.6192, 0.9046], ["C", "2i", 0.4182, 0.3163, 0.5287], ["C", "2i", 0.4011, 0.7353, 0.3276], ["C", "2i", 0.4385, 0.7706, 0.8524], ["C", "2i", 0.4225, 0.402, 0.1825], ["C", "2i", 0.4401, 0.6843, 0.1764], ["O", "2i", 0.1109, 0.3713, 0.085], ["O", "2i", 0.1439, 0.2208, 0.265], ["O", "2i", 0.1985, 0.0936, 0.0678], ["O", "2i", 0.4136, 0.3488, 0.6633], ["N", "2i", 0.062, 0.0999, 0.8115], ["N", "2i", 0.1369, 0.2571, 0.638], ["N", "2i", 0.1511, 0.2289, 0.1389], ["N", "2i", 0.254, 0.7817, 0.9079], ["N", "2i", 0.4752, 0.5044, 0.8511], ["H", "2i", 0.0242, 0.9401, 0.6924], ["H", "2i", 0.1217, 0.1395, 0.4727], ["H", "2i", 0.1235, 0.301, 0.8463], ["H", "2i", 0.1109, 0.5078, 0.6118], ["H", "2i", 0.1675, 0.5801, 0.9378], ["H", "2i", 0.1941, 0.3764, 0.4516], ["H", "2i", 0.2639, 0.4648, 0.2203], ["H", "2i", 0.3046, 0.7493, 0.1587], ["H", "2i", 0.2975, 0.6951, 0.4091], ["H", "2i", 0.3354, 0.8783, 0.344], ["H", "2i", 0.4574, 0.8854, 0.8468], ["H", "2i", 0.4541, 0.2769, 0.9011], ["H", "2i", 0.4794, 0.3891, 0.447], ["H", "2i", 0.5106, 0.1763, 0.4892]], "relaxed_in": "r²SCAN+rVV10", "before_relaxation": {"source": "a measured one from the Crystallography Open Database", "space_group": "P-1", "cell": {"a": 8.811, "b": 8.822, "c": 10.366, "alpha": 82.82, "beta": 65.82, "gamma": 60.29}, "sites": [["Cu", "1a", 0, 0, 0], ["C", "2i", 0.0575, 0.0516, 0.6928], ["C", "2i", 0.1052, 0.1459, 0.5871], ["C", "2i", 0.1092, 0.2253, 0.7766], ["C", "2i", 0.2092, 0.3721, 0.5573], ["C", "2i", 0.2778, 0.6175, 0.9036], ["C", "2i", 0.4115, 0.3095, 0.5351], ["C", "2i", 0.4134, 0.7398, 0.3247], ["C", "2i", 0.4275, 0.7643, 0.8572], ["C", "2i", 0.4391, 0.4064, 0.1799], ["C", "2i", 0.4504, 0.6892, 0.177], ["O", "2i", 0.114, 0.3682, 0.0946], ["O", "2i", 0.1596, 0.2046, 0.2584], ["O", "2i", 0.1866, 0.1015, 0.0689], ["O", "2i", 0.4065, 0.3401, 0.6673], ["N", "2i", 0.0596, 0.102, 0.8128], ["N", "2i", 0.1388, 0.2547, 0.6398], ["N", "2i", 0.1536, 0.2243, 0.141], ["N", "2i", 0.2488, 0.779, 0.9103], ["N", "2i", 0.4651, 0.5013, 0.8498], ["H", "2i", 0.0279, 0.9661, 0.6861], ["H", "2i", 0.1136, 0.1383, 0.4955], ["H", "2i", 0.122, 0.2836, 0.8371], ["H", "2i", 0.1278, 0.489, 0.6069], ["H", "2i", 0.1814, 0.5885, 0.9322], ["H", "2i", 0.2022, 0.3786, 0.4656], ["H", "2i", 0.3074, 0.4526, 0.2183], ["H", "2i", 0.3311, 0.7487, 0.1648], ["H", "2i", 0.3318, 0.6988, 0.3948], ["H", "2i", 0.3512, 0.8663, 0.3422], ["H", "2i", 0.452, 0.8571, 0.8484], ["H", "2i", 0.4638, 0.273, 0.8918], ["H", "2i", 0.4638, 0.3734, 0.4647], ["H", "2i", 0.4905, 0.1855, 0.5024]]}}, "values": {"formation_energy_eV_per_atom": -0.174, "energy_above_hull_meV_per_atom": 336, "cohesive_energy_eV_per_atom": 4.57, "band_gap_eV": 2.02, "gap_is_direct": false, "least_direct_gap_eV": 2.32, "density_g_per_cm3": 1.67, "volume_Å3_per_atom": 8.93, "magnetic_order": "ferromagnetic", "kind_of_order_is_decided_in_this_method": false, "net_moment_μB_per_formula_unit": 1.0, "covalent_groups_of_non_metals_per_formula_unit": {"C10H14N4O": 2, "NO3": 2}, "dimensions_of_bonding": 1, "is_polar": false, "nearest_neighbours_Å": {"C–H": 1.08, "O–N": 1.25, "C–N": 1.33, "C–O": 1.41, "Cu–N": 1.99}, "neighbours": {"Cu": "4 N (2 at 1.99 and 2 at 2.00 Å) and 2 O at 2.51 Å", "C1, C2, C8 and C9": "1 H at 1.08 Å, 1 C at 1.36 to 1.37 Å and 1 N at 1.37 to 1.38 Å (C–C–N 106 to 109°)", "C3 and C5": "1 H at 1.08 Å and 2 N at 1.33 to 1.35 Å (N–C–N 110°)", "C4 and C10": "2 H at 1.09 Å (109 to 110° apart), 1 N at 1.46 Å and 1 C at 1.51 Å (N–C–C 111°)", "C6 and C7": "2 H at 1.10 Å (108° apart), 1 O at 1.41 Å and 1 C at 1.51 Å (O–C–C 106°)", "O1 and O2": "1 N at 1.25 to 1.26 Å", "O3": "1 N at 1.26 Å and 1 Cu at 2.51 Å (N–O–Cu 132°)", "O4": "2 C at 1.41 Å (115° apart)", "N1 and N4": "2 C at 1.33 to 1.38 Å (107° apart) and 1 Cu at 1.99 to 2.00 Å", "N2 and N5": "3 C at 1.35 to 1.46 Å", "N3": "3 O (1 at 1.25 and 2 at 1.26 Å)", "H1, H2, H3, H4, H5, H6, H7, H8, H9, H10, H11, H12, H13 and H14": "1 C at 1.08 to 1.10 Å"}, "lowest_mixture_of_other_formulas": [{"formula": "NH4CH2O2N", "space_group": "Ibam", "share_of_atoms": 0.657, "formation_energy_eV_per_atom": -0.731, "structure_is_from": "the Materials Project"}, {"formula": "C", "share_of_atoms": 0.231}, {"formula": "NH3", "space_group": "P2_13", "share_of_atoms": 0.06, "formation_energy_eV_per_atom": -0.365, "structure_is_from": "the Materials Project"}, {"formula": "C3H6N6", "space_group": "P2_1/c", "share_of_atoms": 0.037, "formation_energy_eV_per_atom": -0.23}, {"formula": "Cu", "share_of_atoms": 0.015}], "energy_above_that_mixture_meV_per_atom": 336}, "measured": ["Measured at an unlisted temperature: a = 8.811 Å, b = 8.822 Å, c = 10.366 Å, α = 82.82°, β = 65.82° and γ = 60.29° (Zeitschrift für Kristallographie - New Crystal Structures 225, 501, 2010; COD 8102730). The relaxed volume is 5.8% smaller. In the measured cell, the relaxed fractional coordinates put every atom but H within 0.17 Å of its measured place, and every H within 0.34 Å. A measured place of H is often rough, above all where it was found with X-rays, which hardly see H and put it too near the atom that it is bonded to. One N atom's 3 nearest O in the measured crystal lie at a mean of 1.23 Å, and in the relaxed one the same atoms lie at a mean of 1.26 Å. Either the calculation or the measurement may be at fault, since published coordinates are often much less sure than the cell."], "notes_on_the_results": {"notes": ["DFT reaches this structure both by itself and after a learned potential has taken the relaxation's first steps. No distortion of lower symmetry was looked for, except any that an order of spins or orbitals brings, so the crystal may be unstable against one.", "Its volume ends 6% smaller than in the measured structure from which it began. The calculation leaves out thermal and zero-point expansion.", "The strongest bonds, judged by their lengths, form chains, and the shortest contact between those is O–H at 2.12 Å. Between atoms other than H it is C–O at 3.16 Å.", "The magnetic order is undecided, since the lowest states are too close to rank with confidence. The spins lie 8.4 Å or more apart and hardly couple, so they would be paramagnetic at all but the lowest temperatures.", "The band gap runs from the top of the valence bands at the zone-boundary point k = (0.5, 0, 0) in the majority spin to the bottom of the conduction bands at the zone-boundary point k = (0, 0.5, 0) in the other. The least direct gap within one spin lies at the zone-boundary point k = (0.5, 0.5, 0.5). Here k is in the reciprocal axes of the conventional cell."]}, "run_times": {"relaxation_and_ground_state": ["The learned potential PET-MAD, first guess at the structure, which DFT may not use (67 atoms): 60 s on 4 vCPUs (AMD EPYC).", "r²SCAN+rVV10 single point, 17 runs: from 8 s (67 atoms, 12 k-points, light settings) to 23 s (67 atoms, 18 k-points, spin-polarised) on 16 vCPUs (AMD EPYC), summing to 4.2 min.", "r²SCAN+rVV10 relaxation, 4 runs (spin-polarised): from 39 s (67 atoms, 12 k-points, 11 steps) to 2.3 min (134 atoms, 40 k-points, 2 steps) on 16 vCPUs (AMD EPYC), summing to 5.6 min.", "r²SCAN+rVV10 single point with band energies, 2 runs (67 atoms, 80 k-points, spin-polarised): 1.7 min (bands at 61 k-points) and 1.7 min (bands at 98 k-points) on 16 vCPUs (AMD EPYC).", "Together these used 3.6 vCPU-hours."]}}